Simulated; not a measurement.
{"formula": "YWN3", "space_group": "P2_1/m", "property": "surface energy and band edges", "of": {"face": "(1 0 -1)", "termination": "N, with Y at 0.50 Å beneath it as cut"}, "method": {"name": "r²SCAN on a slab, with HSE06 for the band edges that are marked so", "program": "dft", "known_error": "In our tests on ten faces, ionisation energies were on average 0.4 eV off in HSE06 and 0.8 in r²SCAN, and up to 1.1 and 1.7 too low (MgO), and seven faces' affinities 0.3 and 0.4 eV off on average, and up to 0.9 and 1.2; the surface energy is untested."}, "notes": ["The band edges are the crystal's own, and leave out the face's states in the gap.", "The cut breaks 13.4 Y–N (2.41 Å) bonds per nm², for the two new faces together.", "The slab is bare and stoichiometric. A learned potential (PET-OMat) chose its cut and starting positions, from which r²SCAN relaxed it, with its middle held. A reconstruction may have been missed.", "The values leave out spin–orbit coupling.", "The remaining notes are on the crystal's structure and ground state.", "The gap in r²SCAN is typically 20 to 30% too narrow, by our tests."], "caution": "The crystal's structure or ground state is in some doubt; see the notes after the results.", "structure": {"cell": {"a": 5.714, "b": 3.633, "c": 7.924, "beta": 108.28}, "sites": [["Y", "2e", 0.2015, 0.25, 0.3998], ["W", "2e", 0.3847, 0.25, 0.8197], ["N", "2e", 0.0728, 0.25, 0.6539], ["N", "2e", 0.5612, 0.25, 0.6637], ["N", "2e", 0.6324, 0.25, 0.0904]], "relaxed_in": "r²SCAN", "starting_structure": "a calculated one from the Materials Project", "slab": {"atoms": 40, "thickness_A": 21.0, "surface_cell": {"a": 3.63, "b": 8.19, "gamma": 90.0}}}, "values": {"surface_energy_J_per_m2": 1.22, "ionisation_energy_eV": 4.85, "electron_affinity_eV": 3.1, "ionisation_energy_hse06_eV": 5.27, "electron_affinity_hse06_eV": 2.87, "gap_at_face_eV": 1.6, "filled_surface_states_above_valence_top_eV": 0.15, "tensile_surface_stress_averaged_over_directions_N_per_m": -0.8, "outer_atoms_move_out_from_slab_middle_A": {"N": -0.13}}, "ground_state": {"method": "r²SCAN", "program": "dft", "energy_above_hull_meV_per_atom": 36, "magnetic_order": "none"}, "notes_on_the_results": {"notes": ["The remaining notes are on the crystal's structure and ground state.", "The crystal lies 36 meV per atom above another structure of this formula, one from our own calculations in space group Pnma."]}, "run_times": {"this_property": ["The learned potential PET-OMat, first guess at the structure, which DFT may not use (10 atoms): 9 s on 4 vCPUs (AMD EPYC).", "The learned potential PET-OMat, screening and relaxations of candidate slabs, 3 runs (at most 128 atoms): from 50 s (1 face) to 5.4 min (13 faces) on 16 vCPUs, summing to 7.6 min.", "r²SCAN relaxation in a fixed cell, 6 runs (cell with vacuum): from 6 s (20 atoms, 15 k-points, 7 steps) to 42 s (40 atoms, 10 k-points, 7 steps) on 16 vCPUs, summing to 2.4 min.", "r²SCAN single point, 9 runs: from 6 s (10 atoms, 90 k-points) to 24 s (30 atoms, 18 k-points, cell with vacuum) on 4 vCPUs (AMD EPYC), summing to 2.1 min.", "r²SCAN single point, 3 runs (cell with vacuum): from 9 s (30 atoms, 24 k-points) to 35 s (40 atoms, 18 k-points) on 16 vCPUs, summing to 54 s.", "r²SCAN single point with band energies, 3 runs (cell with vacuum): from 16 s (30 atoms, 24 k-points, bands at 33 k-points) to 31 s (40 atoms, 18 k-points, bands at 26 k-points) on 16 vCPUs, summing to 66 s.", "r²SCAN single point with band energies, 2 runs (10 atoms, bands at 1 k-point): 4 s (50 k-points) and 6 s (60 k-points) on 4 vCPUs (AMD EPYC).", "HSE06 single point with band energies (10 atoms, 60 k-points, bands at 1 k-point): 9 s on 16 vCPUs (AMD EPYC).", "HSE06 single point, 3 runs (cell with vacuum): from 16 s (20 atoms, 12 k-points) to 42 s (30 atoms, 8 k-points) on 16 vCPUs, summing to 90 s.", "Together these used 3.8 vCPU-hours.", "These runs were for 3 cuts of its faces together."]}}